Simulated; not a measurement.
{"formula": "AuCrF6", "space_group": "R-3", "property": "magnetic ground state among collinear orders", "method": {"name": "r²SCAN+U (U = 1 eV on Cr)", "program": "dft", "known_error": "On oxides and halides with a U in our tests, it told rightly whether a magnet has a net moment or is an antiferromagnet in 158 of 184, missed measured ordered moments by 0.3 μB on average, and gave an order to 10 of 11 that really have none. Its competing phases and elements may have used any of our builds. Put on one zero, their energies agreed within 0.13 meV per atom in nine of ten, but about one magnetic run in fifty ended in another state."}, "notes": ["The moments are spins alone, and a site's is that within a sphere whose radius is about 0.4 of its atom's shortest bond.", "The values with spin–orbit coupling rest on a further run, with no atom moved and the spins started along c. All the others leave it out."], "caution": "Some of these results are doubtful; see the notes after them.", "structure": {"cell": {"a": 4.986, "c": 13.943}, "sites": [["Cr", "3a", 0, 0, 0], ["Au", "3b", 0, 0, 0.5], ["F", "18f", 0.0271, 0.3546, 0.745]], "relaxed_in": "r²SCAN+U (U = 1 eV on Cr)", "starting_structure": "a guess, made by putting other elements into a structure that a learned potential had relaxed, and scaling its cell"}, "values": {"magnetic_order": "ferrimagnetic", "kind_of_order_is_decided_in_this_method": true, "net_moment_μB_per_formula_unit": 1.0, "magnetisation_T": 0.12, "site_moments_μB": {"Cr": 2.24, "Au": -0.97, "F": -0.11}, "with_spin_orbit": {"sizes_of_spin_moments_μB": {"Au": 0.94, "Cr": 2.25}, "net_spin_moment_μB_per_formula_unit": 1.07}, "without_it_on_the_same_k_points": {"sizes_of_spin_moments_μB": {"Au": 0.97, "Cr": 2.24}, "net_spin_moment_μB_per_formula_unit": 1.0}, "list_of_orders": [{"order": "the ground state's order (spins opposed in all of the Au–Cr pairs at 3.72 Å, none of the Cr–Cr pairs at 5.02 Å and none at 5.49 Å)", "energy_meV_per_magnetic_atom": -118}, {"order": "spins opposed in 5/6 of the Au–Cr pairs at 3.72 Å, 1/3 of the Cr–Cr pairs at 5.02 Å and 1/3 at 5.49 Å", "energy_meV_per_magnetic_atom": -100}, {"order": "spins opposed in 2/3 of the Au–Cr pairs at 3.72 Å, 1/3 of the Cr–Cr pairs at 5.02 Å and 2/3 at 5.49 Å", "energy_meV_per_magnetic_atom": -81}, {"order": "parallel spins", "energy_meV_per_magnetic_atom": 0}]}, "ground_state": {"method": "r²SCAN+U", "program": "dft", "energy_above_hull_meV_per_atom": 80}, "notes_on_the_results": {"notes": ["By their coarse meshes of k-points, the list's energies can be several meV off.", "Spins are opposed in all of the Au–Cr pairs at 3.70 Å and in none of the Au–Au pairs at 4.99 Å.", "This is the lowest state found from 12 collinear starts. The list's distances and energies, per Cr or Au atom, are from rougher runs with fewer k-points, on the structure relaxed from parallel spins. With the two compared states relaxed and with the full k-points, this state lies 144 meV per Cr or Au atom below parallel spins. The list leaves out further states, from −81 up.", "The crystal has moments on Au, which has no U, and in our tests on such compounds the gap in r²SCAN+U was typically a third of HSE06's."]}}